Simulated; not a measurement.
{"formula": "Rb3Sc3HfSe8", "space_group": "R-3m", "property": "Bader charges", "method": {"name": "r²SCAN+rVV10, with Bader's analysis of the density", "program": "our DFT code", "known_error": "In our tests on over 100 crystals, our DFT code's and VASP's mean charges of an element differed by 0.01 e in the median, and by about 0.3 e at most, in perchlorates, where our DFT code's match a calculation with all the electrons."}, "notes": ["Sites are numbered by element in the order of the structure's list, and are given only where an element's atoms differ by 0.05 e or more.", "A Bader charge is not an oxidation state: in a salt it's usually smaller, and in an alloy it also counts how the atoms share the space.", "Our own script averages the atoms' charges, and gives any maximum of the density on a bond between two like atoms of a non-metal or metalloid to those atoms.", "The values leave out spin–orbit coupling.", "The remaining notes are on the crystal's structure and ground state.", "The gap in r²SCAN+rVV10 is typically 20 to 30% too narrow, by our tests.", "With spin–orbit coupling a gap in r²SCAN+rVV10 is usually too narrow, so it needn't be nearer the real one than the gap without."], "values": {"mean_charges_e": {"Rb": 0.8, "Sc": 1.82, "Hf": 2.13, "Se": -1.25}, "charges_of_unlike_sites_e": {"Se1": -1.29, "Se2": -1.23}, "mean_basin_volumes_Å3": {"Rb": 27.8, "Sc": 10.8, "Hf": 13.4, "Se": 35.5}}, "structure": {"cell": {"a": 7.829, "c": 24.024}, "sites": [["Rb", "9d", 0.5, 0, 0.5], ["Sc", "9e", 0.5, 0, 0], ["Hf", "3a", 0, 0, 0], ["Se", "6c", 0, 0, 0.2711], ["Se", "18h", 0.1652, 0.8348, 0.0623]], "relaxed_in": "r²SCAN+rVV10", "starting_structure": "a calculated one from the Alexandria database"}, "ground_state": {"method": "r²SCAN+rVV10", "program": "our DFT code", "energy_above_hull_meV_per_atom": 2, "magnetic_order": "none"}, "notes_on_the_results": {"notes": ["The basins leave out 3% of the cell, where the density is under 0.001 electrons per bohr³."]}, "run_times": {"this_property": ["Our DFT code, r²SCAN+rVV10 single point with Bader charges (15 atoms, 108 k-points): 53 s on 4 vCPUs (Intel Xeon)."]}}